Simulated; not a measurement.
{"formula": "Tl2HgPuSe4", "space_group": "P2/m", "property": "band gap", "method": {"name": "HSE06, without phonons or spin–orbit coupling", "program": "dft", "known_error": "In our tests HSE06 left no gap in two magnets that are measured to have one of about 1 eV or more."}, "notes": ["The calculation keeps the crystal's symmetry, so it could miss a gap that needs orbitals or charges to order, or atoms to pair.", "The remaining notes are on the crystal's structure and ground state.", "A partly filled 5f shell has several states in r²SCAN, and a calculation can end in one that is up to 0.1 eV per atom above the lowest, with another gap and another ranking of the magnetic orders.", "r²SCAN puts the filled 5f levels of plutonium too high and the empty ones too low, so the real gap may be much wider than r²SCAN's.", "r²SCAN+rVV10 can choose the wrong magnetic order, or give one to a crystal that really has none."], "caution": "Some of these results are doubtful; see the notes after them.", "structure": {"cell": {"a": 7.101, "b": 4.151, "c": 8.037, "beta": 109.32}, "sites": [["Tl", "1a", 0, 0, 0], ["Tl", "1e", 0.5, 0.5, 0], ["Hg", "1f", 0, 0.5, 0.5], ["Pu", "1g", 0.5, 0, 0.5], ["Se", "2m", 0.2376, 0, 0.7045], ["Se", "2n", 0.2779, 0.5, 0.2815]], "relaxed_in": "r²SCAN+rVV10", "starting_structure": "a calculated one from the Alexandria database"}, "values": {"band_gap_eV": 0.0}, "ground_state": {"method": "r²SCAN+rVV10", "program": "dft", "energy_above_hull_meV_per_atom": 59, "band_gap_eV": 0.12, "band_gap_with_spin_orbit_eV": 0.12, "magnetic_order": "antiferromagnetic"}, "notes_on_the_results": {"notes": ["HSE06 closes the semilocal gap, though in our runs on magnetic salts it nearly always widened so narrow a gap, so its electrons may have settled in another state.", "The valence and conduction bands overlap, by at least 0.42 eV.", "The remaining notes are on the crystal's structure and ground state.", "The ground state's moments on plutonium are the spins alone, without the orbital moments that spin–orbit coupling brings. The real moments on plutonium, and their order, may be quite different, or they may vanish.", "Against the structure on which the magnetic orders were first compared, the lowest one's relaxation strains the crystal by up to 1.8%.", "A run with spin–orbit coupling can settle in several states, so it was started both afresh and from the saved density of a run without the coupling. The start from the density gives the values with the coupling, since it ended 101 meV per Pu atom below the fresh start, which had no gap, or one under 0.05 eV. These starts can't rule out a still lower state. Each run that read the density was on the DFT code, and its time includes a repeat of the run that saved it."]}, "run_times": {"this_property": ["HSE06 single point with band energies (16 atoms, 24 k-points, bands at 9 k-points, spin-polarised): 61 min on 16 vCPUs (Intel Xeon).", "HSE06 single point with band energies, 3 runs (16 atoms, 24 k-points, bands at 9 k-points, spin-polarised): 21 to 34 min each on 32 vCPUs (Intel Xeon), summing to 89 min.", "PBEsol+U single point, 3 runs (16 atoms, 6 k-points, spin-polarised): 29 to 52 s each on 4 vCPUs (Intel Xeon), summing to 2.0 min.", "PBEsol+U search for the lowest filling of the orbitals (16 atoms, 6 k-points, spin-polarised, light settings): 15 min on 4 vCPUs (Intel Xeon).", "Together these used 65 vCPU-hours."]}}